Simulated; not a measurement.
{"material": "Pm-3m LuMg(111) on P6₃/mmc AlTi₄N₃(0001)", "family": "joints between two conductors", "design": {"substrate": "AlTi4N3", "film": "LuMg", "fit": 1}, "method": "One abrupt interface between two stoichiometric slabs in vacuum, at 0 K, with the film strained to the substrate. Indices are on the axes of each space group's standard setting. Each crystal was relaxed beforehand in r²SCAN+rVV10 in VASP. The learned potential PET-MAD ranked its faces and endings, and with D3 chose the arrangement, and but for magnetic metals and some other magnets set the film's thinning and inner displacements and each slab's far face, which DFT holds as they are. r²SCAN+rVV10 in our DFT code (PAW, 480 eV, dipole correction) relaxed up to 6 Å on each side of the interface, and the same atoms of each slab alone, for up to three pairs of endings. The values are those of the pair with the highest work of separation less the cost of its two cuts, which is the potential's less what the bare slabs gain in DFT.", "check_against_measurements": {"summary": "The works were compared with published values for 30 pairs. The 6 pairs of solid elements, whose values rest on estimated surface energies, were 0.27 J/m² off (root mean square), but the 24 of a metal on a carbide, nitride or boride, mostly measured as liquid drops and then raised by 28% (the median by which the solid metals' calculated surface energies exceed their liquids' measured surface tensions), were 1.3 J/m² too high on average, and their differences hardly beat predicting none (1.15 against 1.26 J/m²). The work functions of 41 faces, nearly all of elements, were 0.31 eV off, and 0.11 eV too low on average. Works between other compounds, and the distance, are unchecked. About a fifth of the library was added after this comparison: most of its magnets, ordered alloys and semimetals, every crystal of over 24 atoms, and those with Pr, Nd or a noble gas.", "properties": {"work of separation": {"bar": "missed, with an error in a change of 1.18 J/m², against a bar of 0.45 and 1.44 for predicting no change", "least_change_taken_as_resolved": "1.45 J/m²"}, "contact potential": {"bar": "missed, with an error in a change of 0.41 eV, against a bar of 0.30 and 0.82 for predicting no change", "least_change_taken_as_resolved": "0.45 eV"}}}, "known_limit": "Where our DFT code holds a lanthanide's 4f shell in the core, it uses pslibrary's PAW files with an added f projector. That projector was set by agreement with VASP, so a repeat in VASP isn't wholly independent.", "warnings": ["The 4f electrons of Lu are held in the core, as for a trivalent atom, by pslibrary's PAW files with an added f projector that was set by agreement with VASP.", "Nothing tests how far the two crystals would react in time, or whether this interface could be grown. Other faces, endings or oxygen contents can give very different values."], "substrate": {"formula": "AlTi4N3", "space_group": "P6_3/mmc", "lattice_lengths_A": [2.978, 2.978, 23.392], "face": "(0001)", "cells_in_the_ending": 1, "outer_planes_before_relaxing": "Al, Ti at 2.2 Å", "on_the_relaxed_bare_face": "each element's outermost atom lies at a depth of 0.0 Å for Al, 2.2 Å for Ti and 3.4 Å for N", "bare_work_function_eV": 4.02}, "film": {"formula": "LuMg", "space_group": "Pm-3m", "lattice_lengths_A": [3.71, 3.71, 3.71], "face": "(111)", "cells_in_the_ending": 1, "outer_planes_before_relaxing": "Lu, Mg at 1.1 Å, Lu at 2.1 Å", "on_the_relaxed_bare_face": "each element's outermost atom lies at a depth of 0.0 Å for Lu and 1.0 Å for Mg", "note": "The lattice lengths are the unstrained crystal's, and the bare levels the strained film's.", "bare_work_function_eV": 2.91}, "fit": "1 cell of LuMg(111) on 3 of AlTi₄N₃(0001), with [1-10] along [1-100], in 23.0 Å² and 36 atoms; the film is strained by −1.7% and −1.7% in the plane and +0.7% along its normal", "values": {"work_of_separation_J_per_m2": 2.89, "shortest_distance_across_A": 2.88, "contact_potential_eV": -1.11}, "standard_errors": {"work_of_separation_J_per_m2": 0.03, "contact_potential_eV": 0.43, "shortest_distance_across_A": 0.04}, "definitions": {"work_of_separation_J_per_m2": "The energy to part the interface into two relaxed slabs, with the film still strained.", "shortest_distance_across_A": "The shortest distance between an atom of the substrate and one of the film.", "contact_potential_eV": "The film's work function less the substrate's, on the bare faces that join.", "standard_errors": "Rough allowances for tied endings, a field in a slab, charge in r²SCAN's bands or a semimetal's gap on the k-mesh. They aren't statistical, and leave out the method's own error."}, "search": ["the learned potential PET-MAD, with D3's dispersion, relaxed 32 placings of 4 pairs of endings, and has a work of separation of 2.99 J/m² for this one", "AlTi₄N₃ ends, before relaxing and in one cell of its face, in Al, Ti at 2.2 Å", "LuMg ends, before relaxing and in one cell of its face, in Lu, Mg at 1.1 Å, Lu at 2.1 Å"], "other_endings": ["in the same DFT with AlTi₄N₃ ending in Ti, N at 1.2 Å, Ti at 2.4 Å, which ranks 0.02 J/m² behind: contact potential −1.98 eV and work of separation 2.87 J/m², with a bare work function of 4.89 eV for AlTi₄N₃ and Lu–Ti nearest across (its joined cell's furthest atom, of Lu, moved 0.61 Å)", "in the same DFT with AlTi₄N₃ ending in Ti, N at 1.2 Å, Ti at 2.4 Å and LuMg ending in Mg, Lu at 1.1 Å, Mg at 2.1 Å, which ranks 0.06 J/m² behind: contact potential −1.19 eV and work of separation 2.82 J/m², with a bare work function of 4.89 eV for AlTi₄N₃, a bare work function of 3.69 eV for LuMg and Mg–Ti nearest across (its joined cell's furthest atom, of Mg, moved 0.39 Å)", "another pair of endings ties with the first, in this ranking or in the potential's alone, so its values could have come first"], "bonding": "shortest distance across 2.88 Å (Mg–Al, the film's atom first); contacts within 1.17 times their covalent radii and 0.7 Å of both atoms' shortest: Mg–Al 13.0 per nm² at 2.88–2.89 Å, Lu–Al 39.0 per nm² at 2.99–3.52 Å, Lu–Ti 4.3 per nm² at 3.53 Å", "structure": {"cell_A": [[0.0, 5.159, 0.0], [-4.468, -2.579, 0.0], [0.0, 0.0, 35.84]], "symbols": "Ti N Ti N Ti N Ti Al Ti N Ti N Ti N Ti Al Ti N Ti N Ti N Ti Al Mg Lu Mg Lu Mg Lu Mg Lu Mg Lu Mg Lu", "substrate_atoms": 24, "positions_from_the_learned_potential_A": [[-2.98, -0.01, 6.82], [-1.49, 0.86, 7.96], [-2.98, 1.72, 9.19], [-2.97, -0.0, 10.43], [-1.49, 0.88, 11.68], [-2.95, 1.73, 12.87], [-2.98, 0.0, 13.93], [-1.48, 0.03, 16.22], [-4.47, 2.57, 6.82], [-2.98, 3.44, 7.96], [-4.47, -0.86, 9.19], [-4.46, 2.58, 10.43], [-2.96, 3.43, 11.67], [-0.02, 1.73, 12.87], [-4.47, 2.58, 13.92], [-3.71, -1.31, 16.21], [-1.49, 2.57, 6.82], [-4.47, 0.86, 7.96], [-1.49, 4.3, 9.19], [-1.48, 2.58, 10.43], [-0.02, 3.43, 11.67], [-1.49, 4.27, 12.87], [-1.49, 2.58, 14.3], [-3.76, 1.29, 16.22], [-4.47, 2.58, 29.02], [-2.98, -0.0, 27.89], [-1.49, 2.58, 27.19], [-4.47, 2.58, 26.0], [-2.97, -0.0, 24.81], [-1.49, 2.58, 23.85], [-4.47, 2.58, 22.77], [-2.98, -0.0, 21.67], [-1.49, 2.58, 20.75], [-0.01, -0.0, 19.35], [-2.98, -0.0, 18.65], [-1.5, 2.58, 17.76]], "relaxed_positions_A": [[-2.98, -0.01, 6.82], [-1.49, 0.86, 7.96], [-2.98, 1.72, 9.19], [-2.97, -0.0, 10.43], [-1.48, 0.89, 11.68], [-2.95, 1.73, 12.88], [-2.97, -0.0, 13.95], [-1.47, 0.04, 16.24], [-4.47, 2.57, 6.82], [-2.98, 3.44, 7.96], [-4.47, -0.86, 9.19], [-4.46, 2.58, 10.43], [-2.95, 3.42, 11.68], [-0.01, 1.73, 12.88], [-4.46, 2.58, 13.95], [-3.69, -1.32, 16.24], [-1.49, 2.57, 6.82], [-4.47, 0.86, 7.96], [-1.49, 4.3, 9.19], [-1.48, 2.58, 10.43], [-0.02, 3.42, 11.68], [-1.48, 4.28, 12.88], [-1.48, 2.58, 14.29], [-3.76, 1.28, 16.24], [-4.48, 2.55, 29.15], [-2.99, -0.03, 28.03], [-1.5, 2.55, 27.32], [-4.48, 2.55, 26.13], [-2.99, -0.03, 24.94], [-1.5, 2.55, 23.99], [-4.48, 2.55, 22.91], [-2.99, -0.02, 21.78], [-1.49, 2.56, 20.83], [0.0, -0.01, 19.42], [-2.98, -0.01, 18.7], [-1.48, 2.58, 17.82]], "largest_force_eV_per_A": 0.038}, "run_times": ["structure search with the learned potential PET-MAD and D3 (36 atoms): 85 s on 16 vCPUs (Intel Xeon).", "r²SCAN+rVV10 relaxation of a slab in our DFT code, 5 runs (12 to 36 atoms): 32 to 184 s each on 16 vCPUs (AMD EPYC).", "r²SCAN+rVV10 single point of a slab in our DFT code, 5 runs (12 to 36 atoms): 17 to 182 s each on 16 vCPUs (AMD EPYC, Intel Xeon).", "r²SCAN+rVV10 relaxation of a slab in our DFT code, 2 runs (24 atoms): 29 to 48 s each on 16 vCPUs (AMD EPYC, Intel Xeon).", "r²SCAN+rVV10 single point of a slab in our DFT code, 2 runs (24 atoms): 19 to 44 s each on 16 vCPUs (AMD EPYC, Intel Xeon)."]}